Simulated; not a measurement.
{"formula": "Zr3Al2O", "space_group": "P4_132", "property": "vacancy", "of": {"defect": "O vacancy", "charge": 0}, "method": {"name": "r²SCAN supercell, relaxed in a fixed cell", "program": "dft", "known_error": "In 25 pure metals the vacancy's energy was 0.3 eV from the measured one on average and up to 1.1 eV off, and O's in twelve oxides 0.8 eV and up to 1.9; no alloy or metallic compound was checked, and of magnetic compounds only two oxides, whose O vacancies were 0.3 and 0.9 eV too high."}, "notes": ["It is in a supercell of 48 atoms that repeats every 10.4 Å.", "In the compound the chemical potential of O is at most its element's, and wherever it is lower, the vacancy costs less by as much."], "structure": {"cell": {"a": 7.368}, "sites": [["Zr", "12d", 0.125, 0.2055, 0.4555], ["Al", "8c", 0.0721, 0.0721, 0.0721], ["O", "4a", 0.375, 0.375, 0.375]], "relaxed_in": "r²SCAN", "starting_structure": "a calculated one from the Alexandria database"}, "values": {"formation_energy_with_its_atom_put_in_its_element_eV": 6.34, "the_same_with_no_atom_moved_eV": 6.39, "element_as": "O₂ molecules", "change_of_net_moment_muB": 0.0}, "ground_state": {"method": "r²SCAN", "program": "dft", "energy_above_hull_meV_per_atom": 4, "magnetic_order": "none"}, "notes_on_the_results": {"notes": ["Relaxing moves the nearest atoms: 6 Zr by 0.01 Å outwards on average.", "A learned potential (PET-OMat) gave DFT its first guess, and found no other low minimum by pushing the atoms around this vacancy."]}, "run_times": {"this_property": ["The learned potential PET-OMat, relaxations of a supercell with a vacancy (47 atoms, 1 defect position): 15 s on 16 vCPUs (AMD EPYC).", "r²SCAN relaxation in a fixed cell, 2 runs (3×3×3 k-mesh): 68 s (48 atoms, 3 steps) and 84 s (47 atoms, 5 steps) on 16 vCPUs (AMD EPYC).", "r²SCAN single point, 5 runs: from 13 s (24 atoms, 432 k-points) to 68 s (47 atoms, 6×6×6 k-mesh) on 16 vCPUs (AMD EPYC), summing to 3.8 min.", "r²SCAN single point (24 atoms, 54 k-points): 19 s on 4 vCPUs (Intel Xeon).", "Together these used 1.8 vCPU-hours.", "Its runs, timed or not, include those on the perfect crystal, but not any shared ones behind its element's energy."]}}